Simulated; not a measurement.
{"material": "amorphous Sc₀.₉Al₀.₁O₁.₅ on 4H-SiC", "family": "amorphous insulators on GaN and silicon carbide", "design": {"channel": "4H-SiC", "host": "Sc", "guest": "Al", "share": 0.1, "nitrogen": 0}, "what": "one cell of amorphous Sc₀.₉Al₀.₁O₁.₅", "formula": "Al4Sc38O63", "method": "Quenched from the melt with the learned potential PET-MAD, which also gave the vibrations, and relaxed with its cell in r²SCAN (our DFT code). The gap with vibrations is from one snapshot, so its difference from the gap at rest is noisy. A gap is at Γ. It passes over one filled level for every 20 anions, and up to as many empty ones that are spread over fewer than ten atoms. Our DFT code is version 0.2.0, and VASP is version 6.6.1, in our patched build r10. PET-MAD gives forces in two ways, as the gradient of its energy and by a quicker direct prediction, which needn't agree with it. This cell was quenched with the gradient, and the glasses in the method's own check against measurements with the direct forces. The optical permittivity is from r²SCAN in VASP.", "check_against_measurements": {"summary": "Barriers for holes were compared with 18 photoemission values from three groups, mostly of simple oxides on GaN. A change of insulator within one group's values was 0.63 eV off, against 1.03 eV for predicting no change, but among the metal oxides alone it was hardly better than predicting no change. Barriers for electrons failed the same check (1.6 eV off, no better than no change), and oxynitrides, the interface's own dipole and the other properties are unchecked.", "properties": {"barrier for holes": {"bar": "missed, with an error in a change of 0.63 eV, where 0.5 was allowed and predicting no change gives 1.03", "least_change_taken_as_resolved": "0.65 eV"}}, "failed": {"barrier for electrons": "an error in a change of 1.63 eV, against a bar of 0.50 and 1.60 for predicting no change"}}, "known_limit": "Against 12 measured cases on GaN and SiC, ten of this method's conduction edges were within about 0.8 eV, as often high as low. MgO's was about 3 eV too low, and that of an oxide of Al and Ti 1.5 eV too high. So a change in the barrier for electrons between insulators was no better than predicting none.", "caveats": ["By our own rule, a cell is partly crystallised if its cations' strongest Bragg peak is over half a perfect crystal's. Glassy ones have 0.15 to 0.4 of it, and some lie between.", "The hybrid's gaps of these glasses can miss those of real films by about 2 eV either way. Silica's is 9.9 eV against a measured 8.9 (Afanas'ev and Stesmans, 2000), and MgO's barriers on GaN are 2.3 eV for holes and 0.1 for electrons, against a measured 1.2 and 2.8 (Supardan and colleagues, 2019)."], "quench_ps": 14.4, "partly_crystallised": false, "density_g_cm3": 3.619, "optical_permittivity_zz": 4.031, "gap_ev": {"r2scan": 4.31, "hse06": 5.533, "dielectric_dependent_pbe0": 6.282, "dielectric_dependent_pbe0_with_vibrations": 5.986}, "cations": {"Al": {"anions_around": 4.75, "median_bond_angstrom": 1.832}, "Sc": {"anions_around": 5.921, "median_bond_angstrom": 2.115}}, "largest_force_left_ev_angstrom": 0.02, "structure_from_learned_potential": {"lattice_angstrom": [[10.917, 0.0, 0.0], [0.0, 10.917, 0.0], [0.0, 0.0, 10.917]], "sites_fractional": [["O", 0.1356, 0.6641, 0.6714], ["Sc", 0.6297, 0.3448, 0.6218], ["Sc", 0.8876, 0.823, 0.4828], ["Sc", 0.1672, 0.5428, 0.8205], ["Sc", 0.0779, 0.7926, 0.2668], ["O", 0.4004, 0.8179, 0.8029], ["O", 0.9642, 0.4581, 0.4233], ["Sc", 0.8679, 0.3031, 0.4592], ["O", 0.1061, 0.9226, 0.8761], ["O", 0.0466, 0.704, 0.448], ["Sc", 0.4332, 0.4643, 0.1876], ["O", 0.5111, 0.6077, 0.2995], ["O", 0.627, 0.7365, 0.7352], ["Sc", 0.9504, 0.586, 0.015], ["O", 0.6074, 0.7939, 0.9671], ["O", 0.4894, 0.863, 0.2599], ["O", 0.2576, 0.3116, 0.8218], ["O", 0.3375, 0.037, 0.8709], ["O", 0.2225, 0.3058, 0.5006], ["Sc", 0.1074, 0.2656, 0.9516], ["O", 0.8353, 0.5099, 0.8705], ["O", 0.3447, 0.5604, 0.8439], ["Sc", 0.2491, 0.9477, 0.7337], ["O", 0.7479, 0.8541, 0.1835], ["O", 0.8796, 0.9932, 0.8418], ["O", 0.3149, 0.3663, 0.0711], ["O", 0.9782, 0.9181, 0.3501], ["Sc", 0.3974, 0.9507, 0.3893], ["O", 0.2774, 0.106, 0.3546], ["O", 0.7102, 0.2114, 0.5134], ["O", 0.6955, 0.138, 0.2215], ["Sc", 0.3041, 0.2001, 0.1754], ["Sc", 0.5681, 0.1683, 0.086], ["Sc", 0.648, 0.7959, 0.3319], ["O", 0.5945, 0.4977, 0.8246], ["O", 0.8142, 0.4165, 0.6295], ["O", 0.8153, 0.9409, 0.6264], ["O", 0.4936, 0.3509, 0.4704], ["Sc", 0.2091, 0.7565, 0.5214], ["O", 0.637, 0.0526, 0.9393], ["Sc", 0.4072, 0.4067, 0.9178], ["Sc", 0.9957, 0.5633, 0.5697], ["O", 0.0185, 0.636, 0.1891], ["O", 0.2674, 0.1272, 0.6652], ["O", 0.5942, 0.0032, 0.7162], ["O", 0.5084, 0.5283, 0.0359], ["Sc", 0.2179, 0.9595, 0.0251], ["Al", 0.5919, 0.1481, 0.8017], ["O", 0.3241, 0.8986, 0.569], ["Sc", 0.8135, 0.1386, 0.938], ["Sc", 0.1393, 0.2754, 0.6583], ["Sc", 0.8932, 0.3536, 0.787], ["O", 0.4814, 0.2821, 0.2181], ["O", 0.7928, 0.6886, 0.3915], ["Sc", 0.1148, 0.1973, 0.3832], ["Sc", 0.611, 0.2448, 0.35], ["O", 0.9231, 0.2773, 0.9752], ["Sc", 0.8462, 0.2803, 0.1699], ["O", 0.1627, 0.3057, 0.2486], ["O", 0.8905, 0.0443, 0.0737], ["Sc", 0.3754, 0.2062, 0.5149], ["Sc", 0.6876, 0.4724, 0.9859], ["O", 0.2831, 0.5666, 0.2179], ["O", 0.8839, 0.6891, 0.6563], ["O", 0.0725, 0.8855, 0.1066], ["Sc", 0.016, 0.7754, 0.7669], ["Sc", 0.7204, 0.8932, 0.7939], ["O", 0.0768, 0.9084, 0.637], ["O", 0.4163, 0.0608, 0.0993], ["Al", 0.3578, 0.1829, 0.7961], ["O", 0.0524, 0.4355, 0.7066], ["O", 0.7659, 0.6079, 0.0941], ["Sc", 0.4701, 0.9286, 0.9672], ["Sc", 0.4708, 0.7913, 0.6318], ["Sc", 0.7306, 0.5838, 0.7091], ["Al", 0.9652, 0.9251, 0.9848], ["Sc", 0.494, 0.6641, 0.876], ["Sc", 0.8422, 0.0073, 0.2535], ["O", 0.8663, 0.792, 0.9519], ["O", 0.5085, 0.0979, 0.4355], ["O", 0.0682, 0.6689, 0.9003], ["Sc", 0.9624, 0.0491, 0.677], ["Sc", 0.8656, 0.546, 0.2897], ["O", 0.4835, 0.2316, 0.9051], ["O", 0.7528, 0.3748, 0.3173], ["Sc", 0.4783, 0.5389, 0.4664], ["O", 0.6979, 0.3, 0.0417], ["O", 0.751, 0.94, 0.401], ["O", 0.5536, 0.8607, 0.4894], ["O", 0.2552, 0.8136, 0.3348], ["Al", 0.7412, 0.7646, 0.0549], ["O", 0.0239, 0.1974, 0.7875], ["O", 0.1003, 0.4542, 0.9809], ["O", 0.9362, 0.4341, 0.1562], ["O", 0.3451, 0.8192, 0.05], ["Sc", 0.137, 0.4657, 0.1679], ["O", 0.4869, 0.2226, 0.6845], ["O", 0.3688, 0.6581, 0.5468], ["Sc", 0.6553, 0.0185, 0.5338], ["Sc", 0.3731, 0.7335, 0.2126], ["O", 0.7314, 0.2331, 0.7805], ["O", 0.6127, 0.5296, 0.5788], ["O", 0.1743, 0.1358, 0.057], ["O", 0.0022, 0.1911, 0.5492], ["O", 0.9302, 0.1887, 0.3127]]}, "structure_after_r2scan": {"lattice_angstrom": [[10.855, -0.137, -0.046], [-0.137, 10.855, 0.173], [-0.046, 0.173, 11.002]], "sites_fractional": [["O", 0.1305, 0.6672, 0.6718], ["Sc", 0.6319, 0.3421, 0.6152], ["Sc", 0.8882, 0.8254, 0.484], ["Sc", 0.167, 0.5467, 0.8193], ["Sc", 0.0759, 0.7956, 0.2679], ["O", 0.4018, 0.8196, 0.802], ["O", 0.9649, 0.4592, 0.4238], ["Sc", 0.8717, 0.2992, 0.4534], ["O", 0.1057, 0.9286, 0.8734], ["O", 0.0409, 0.7066, 0.4485], ["Sc", 0.4364, 0.464, 0.188], ["O", 0.5144, 0.6104, 0.3029], ["O", 0.6233, 0.7355, 0.7358], ["Sc", 0.9534, 0.5905, 0.0156], ["O", 0.6148, 0.7982, 0.9645], ["O", 0.4899, 0.8639, 0.2631], ["O", 0.2584, 0.3136, 0.8188], ["O", 0.3428, 0.0363, 0.868], ["O", 0.2242, 0.3035, 0.4959], ["Sc", 0.1088, 0.2684, 0.949], ["O", 0.8355, 0.5129, 0.8717], ["O", 0.3461, 0.5627, 0.842], ["Sc", 0.2521, 0.9457, 0.7332], ["O", 0.7472, 0.8481, 0.1872], ["O", 0.8767, 0.9933, 0.8441], ["O", 0.3147, 0.3678, 0.0717], ["O", 0.98, 0.9235, 0.3479], ["Sc", 0.3982, 0.9476, 0.3899], ["O", 0.2782, 0.1037, 0.3566], ["O", 0.7125, 0.2107, 0.5123], ["O", 0.6944, 0.1364, 0.2208], ["Sc", 0.3021, 0.1989, 0.175], ["Sc", 0.5659, 0.1688, 0.0858], ["Sc", 0.6454, 0.7891, 0.3359], ["O", 0.5907, 0.5007, 0.8312], ["O", 0.8136, 0.4261, 0.6294], ["O", 0.8168, 0.9415, 0.6273], ["O", 0.4958, 0.3472, 0.4634], ["Sc", 0.2052, 0.7552, 0.5207], ["O", 0.6331, 0.0574, 0.9428], ["Sc", 0.4094, 0.4086, 0.9174], ["Sc", 0.9832, 0.563, 0.5709], ["O", 0.0206, 0.6382, 0.1899], ["O", 0.2633, 0.1288, 0.6668], ["O", 0.5996, 0.0079, 0.7185], ["O", 0.5096, 0.5327, 0.0377], ["Sc", 0.225, 0.9625, 0.0228], ["Al", 0.5911, 0.1507, 0.8026], ["O", 0.3235, 0.8969, 0.5692], ["Sc", 0.8137, 0.1359, 0.9394], ["Sc", 0.1391, 0.2802, 0.655], ["Sc", 0.8924, 0.3576, 0.7886], ["O", 0.4824, 0.2796, 0.2152], ["O", 0.794, 0.6845, 0.3951], ["Sc", 0.1145, 0.1892, 0.3839], ["Sc", 0.6115, 0.2423, 0.3477], ["O", 0.924, 0.2771, 0.9768], ["Sc", 0.8474, 0.2814, 0.1672], ["O", 0.1595, 0.298, 0.2449], ["O", 0.892, 0.0388, 0.0733], ["Sc", 0.3744, 0.2013, 0.5136], ["Sc", 0.6887, 0.4747, 0.9876], ["O", 0.287, 0.5602, 0.2245], ["O", 0.8789, 0.6924, 0.6576], ["O", 0.079, 0.8863, 0.1051], ["Sc", 0.0134, 0.7754, 0.766], ["Sc", 0.7194, 0.8917, 0.792], ["O", 0.0757, 0.9102, 0.6375], ["O", 0.4101, 0.0587, 0.0975], ["Al", 0.3569, 0.186, 0.7945], ["O", 0.0521, 0.4377, 0.7044], ["O", 0.7678, 0.6061, 0.0978], ["Sc", 0.4736, 0.9288, 0.9652], ["Sc", 0.465, 0.7817, 0.6317], ["Sc", 0.724, 0.5837, 0.7107], ["Al", 0.9698, 0.9255, 0.9846], ["Sc", 0.4953, 0.6672, 0.8803], ["Sc", 0.8394, 0.0061, 0.2527], ["O", 0.8731, 0.788, 0.9587], ["O", 0.5095, 0.0954, 0.4377], ["O", 0.0736, 0.6728, 0.9001], ["Sc", 0.9654, 0.0498, 0.6817], ["Sc", 0.8653, 0.5472, 0.2879], ["O", 0.4834, 0.2355, 0.9024], ["O", 0.7546, 0.3739, 0.3128], ["Sc", 0.4692, 0.534, 0.4657], ["O", 0.6986, 0.3012, 0.0415], ["O", 0.7504, 0.9367, 0.4025], ["O", 0.5524, 0.8558, 0.4931], ["O", 0.2542, 0.8122, 0.3339], ["Al", 0.7444, 0.7639, 0.0585], ["O", 0.0203, 0.2025, 0.7866], ["O", 0.1016, 0.4561, 0.9801], ["O", 0.9395, 0.4362, 0.1558], ["O", 0.35, 0.816, 0.0494], ["Sc", 0.1386, 0.4627, 0.1672], ["O", 0.4867, 0.2221, 0.683], ["O", 0.3607, 0.6526, 0.5435], ["Sc", 0.6574, 0.0156, 0.5342], ["Sc", 0.3721, 0.7332, 0.2153], ["O", 0.7314, 0.2379, 0.7806], ["O", 0.601, 0.5277, 0.5835], ["O", 0.176, 0.1361, 0.0515], ["O", 0.0036, 0.1899, 0.5485], ["O", 0.9288, 0.1879, 0.3131]]}, "run_times": ["r²SCAN and HSE06 on the channel's crystal in our DFT code (8 atoms): 8 s on 16 vCPUs (Intel Xeon).", "melt and quench of the insulator on the channel with PET-MAD, 10 runs (280 atoms): 780 to 4,178 s each on 16 vCPUs (AMD EPYC).", "r²SCAN relaxation of the stack in our DFT code, 10 runs (376 atoms): 167 to 543 s each on 16 vCPUs (AMD EPYC, Intel Xeon).", "melt, quench and vibrations of the glass with PET-MAD, on its energy's gradient, 6 runs (105 atoms): 2,249 to 2,988 s each on 4 vCPUs (Intel Xeon).", "r²SCAN relaxation of the glass in our DFT code, 6 runs (105 atoms): 82 to 464 s each on 16 vCPUs (AMD EPYC, Intel Xeon).", "levels of the glass in our DFT code, once with HSE06 and twice with dielectric-dependent PBE0, 6 runs (105 atoms): 220 to 344 s each on 16 vCPUs (AMD EPYC)."]}